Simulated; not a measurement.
{"formula": "ZnFeRhO4", "space_group": "Imma", "property": "electronic permittivity and Born charges", "method": {"name": "HSE06 perturbation theory, with the ions held, on the structure from r²SCAN+U (U = 2.5 eV on Fe), in its magnetic order and averaged over that order's domains", "program": "dft", "known_error": "In our tests of HSE06 on 15 magnetic insulators, beside four in which it gave no value or didn't finish, the electronic permittivity was typically 6% from the measured one, and no crystal's mean error was much over 10%, except in two compounds of Eu, whose values were 20 and 51% too high."}, "notes": ["The indices and the reflectance, at normal incidence, hold well below the gap and above the vibrations, and the polarisability is by Clausius and Mossotti's relation. A single permittivity is a mean over directions, and the single index and the reflectance follow from the mean electronic permittivity. The principal indices are listed lowest first, and the birefringence is their spread.", "Tensors have x along a and y in the plane of a and b, and a Born tensor is that of the atom at its site's listed position, with a row for each direction of the field. An element's sites are numbered in the structure's order.", "The structure's stability wasn't tested in HSE06.", "The remaining notes are on the crystal's structure and ground state.", "In our tests on oxides, the gap in r²SCAN with a U missed measured ones by 0.5 eV on average, and was about as often too wide as too narrow.", "r²SCAN+U can choose the wrong magnetic order, or give one to a crystal that really has none."], "caution": "Some of these results are doubtful; see the notes after them.", "structure": {"cell": {"a": 5.958, "b": 6.068, "c": 8.411}, "sites": [["Zn", "4e", 0, 0.25, 0.6312], ["Fe", "4c", 0.25, 0.25, 0.25], ["Rh", "4a", 0, 0, 0], ["O", "8h", 0, 0.0227, 0.2439], ["O", "8i", 0.2309, 0.25, 0.0084]], "relaxed_in": "r²SCAN+U (U = 2.5 eV on Fe)", "starting_structure": "a calculated one, made by putting other elements into a structure from the Materials Project or the Crystallography Open Database and relaxing it with the learned potential PET-OMat"}, "values": {"electronic_permittivity": 5.23, "refractive_index": 2.29, "principal_refractive_indices": [2.237, 2.279, 2.345], "birefringence": 0.108, "reflectance_below_the_gap": 0.153, "electronic_polarisability_Å3_per_formula_unit": 10.6, "electronic_permittivity_tensor": [[5.01, 0, 0], [0, 5.5, 0], [0, 0, 5.2]], "born_charges_e": [{"site": "Zn", "mean": 2.41, "tensor": [[2.54, 0, 0], [0, 2.3, 0], [0, 0, 2.39]]}, {"site": "Fe", "mean": 3.77, "tensor": [[4.28, 0, 1.36], [0, 3.14, 0], [1.51, 0, 3.9]]}, {"site": "Rh", "mean": 2.21, "tensor": [[1.7, 0, 0], [0, 3.08, 0.5], [0, 0.53, 1.84]]}, {"site": "O1", "mean": -2.14, "tensor": [[-2.04, 0, 0], [0, -2.0, -0.15], [0, 0.07, -2.37]]}, {"site": "O2", "mean": -2.06, "tensor": [[-2.21, 0, 0.04], [0, -2.26, 0], [-0.15, 0, -1.69]]}]}, "ground_state": {"method": "r²SCAN+U", "program": "dft", "energy_above_hull_meV_per_atom": 0, "magnetic_order": "antiferromagnetic"}, "notes_on_the_results": {"notes": ["Where the gap without exact exchange is narrow or closed, as it is here, HSE06's electronic permittivity can be far off."]}, "run_times": {"this_property": ["HSE06 single point (28 atoms, 30 k-points, spin-polarised): 69 s on 16 vCPUs (AMD EPYC).", "HSE06 DFPT permittivity and Born charges with their ground state (28 atoms, 30 k-points, further k-points of its own for the field's response, spin-polarised): 15 min on 32 vCPUs (AMD EPYC).", "Together these used 8.2 vCPU-hours."]}}